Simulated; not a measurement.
{"formula": "SrRhBN", "space_group": "P4/nmm", "property": "optical response and colour of a metal", "method": {"name": "r²SCAN", "program": "dft", "known_error": "In our tests on 21 metals, its reflectance near 633 nm missed the measured one by 4 percentage points in the median, but by 19 to 28 in copper, TiN and AuAl₂, and in an earlier test by 38 in VN."}, "notes": ["The spectrum is that of independent particles, without local fields or spin–orbit coupling. The free electrons' damping isn't calculated, but taken as 0.1 eV. The transitions between bands are smeared by 0.1 eV, and their lifetimes, which would smooth peaks and dips, are left out.", "A reflectance is a flat surface's at normal incidence, and the colour is that of its mirror reflection in daylight. They and ε are means over polarisations. The film is free-standing and has that mean ε, and the sunlight is AM1.5G. The sphere is far smaller than the wavelength, and a value for a range is a mean over photon energy.", "The lowest plasmon is taken as the first energy at which ε₁ rises through zero with an ε₂ under 2, or under 5 if that zero is sharp. The strongest peak of energy loss can lie far higher. Over 8 eV ε₁ often grazes zero, so the plasmon can be many eV wide, and another zero could have counted. Its energy hasn't been tested against measurement."], "structure": {"origin_choice": 2, "cell": {"a": 3.782, "c": 7.959}, "sites": [["Sr", "2c", 0.25, 0.25, 0.3368], ["Rh", "2a", 0.75, 0.25, 0], ["B", "2c", 0.25, 0.25, 0.841], ["N", "2c", 0.25, 0.25, 0.6678]], "relaxed_in": "r²SCAN", "starting_structure": "a calculated one from the Alexandria database"}, "values": {"unscreened_plasma_energy_of_free_electrons_eV": 4.43, "least_unscreened_plasma_energy_over_polarisations_eV": 0.57, "polarisation_of_plasmon_and_onset": "across c", "lowest_plasmon_eV": 12.7, "interband_onset_eV": null, "reflectance_percent": {"450 nm": 42, "550 nm": 45, "633 nm": 47, "650 nm": 47}, "permittivity_at_633_nm": {"ε1": 2.5, "ε2": 8.5}, "interband_ε2": {"0.5 eV": 6.8, "0.75 eV": 12, "1 eV": 12, "1.25 eV": 7.2, "1.5 eV": 7.6, "2 eV": 8.2, "3 eV": 6.9, "5 eV": 4.3}, "colour_CIELAB": {"L*": 73, "a*": -1, "b*": 4, "C*": 4}, "sunlight_absorbed_by_an_opaque_piece_percent": 47, "daylight_through_a_10_nm_film_percent": 45, "width_of_hyperbolic_range_eV": 1.18, "absorption_of_a_small_sphere_in_water_um2_per_um3": {"400 to 700 nm": 31, "700 to 1350 nm": 7.5}, "mean_interband_ε2_from_800_to_2500_nm": 9.4}, "ground_state": {"method": "r²SCAN", "program": "dft", "energy_above_hull_meV_per_atom": 28, "magnetic_order": "none"}, "notes_on_the_results": {"notes": ["The free electrons' plasma energy is 4.43 eV (5.4 across c and 0.6 along c). The plasmon is given for light polarised across c, where the crystal conducts best. That polarisation's ε₁ first rises through zero at 3.12 eV, but with an ε₂ of 3.2 that is too damped to count as a plasmon. With such a loss a zero counts only if its width is under a fifth of its energy, and this one's width is 1.17 eV. The lowest zero that is sharp, or has little loss, is the plasmon at 12.70 eV.", "Up to 8 eV, the mean ε₂ of the transitions between bands has local peaks of 14 at 0.9 eV, 8.5 at 2.3 eV and 4.0 at 6.6 eV. For light polarised across c, the ε₂ of the transitions between bands is already over 1 at 0.3 eV, the lowest energy that is looked at, so no onset is given. A clear window, in which it stays under 1 just above the plasmon, is looked for only where the plasmon lies under 5 eV.", "At 633 nm, by axis, ε is −3.5 + 7.8i across c and 15 + 10i along c. Depending on the polarisation, it reflects 50% across c and 40% along c, a contrast of 10 points.", "Between 0.5 and 5 eV, a small sphere of it in water absorbs with its most prominent peak at 2.88 eV, where its cross-section for each volume is 46 μm² per μm³ and ε is −1.5 + 3.9i for the polarisation that absorbs most. By 5 eV that cross-section has risen further, to 57. The sphere's plasmon needs ε₁ near −3.5 and a small ε₂.", "From 0.3 eV, the lowest energy that is looked at, to 1.48 eV the crystal is hyperbolic: ε₁ is negative for one polarisation and positive for another, and in both larger in size than ε₂. The loss matters least at 0.48 eV, where ε is −103 + 35i across c and 14 + 1.4i along c. Its upper end is set by the negative ε₁, and just beyond it ε is −8.6 + 8.6i across c."]}, "run_times": {"this_property": ["r²SCAN single point with independent-particle optics (8 atoms, 512 k-points, 92 bands, k·p interpolation between the k-points): 60 s on 4 vCPUs (AMD EPYC)."]}}